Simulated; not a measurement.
{"formula": "Sr4Ti4O11", "space_group": "Amm2", "property": "surface energy and work function", "of": {"face": "(1 0 0)", "terminations": ["Sr2O, with O at 1.80 Å beneath it as cut", "O, with Ti2O3 at 0.14 Å beneath it as cut"]}, "method": {"name": "r²SCAN on a slab", "program": "dft", "known_error": "In our r²SCAN tests on four faces of Fe and Ni, work functions were 0.25 to 1.0 eV too low, and Fe's mean surface energy matched measurement; other magnets' are untested."}, "notes": ["The slab was started in the crystal's magnetic order, and no other was tried at the face.", "The surface stress is rough: in our test on one face of a metal, it went from 0.8 to 1.9 N/m with the mesh and the thickness.", "The cut breaks 26.0 Sr–O (2.66 to 2.78 Å) and 3.3 Ti–O (1.92 Å) bonds per nm², for the two new faces together.", "The slab's two sides differ, so its energy and stress are their means, and any pair of numbers is in the order of the terminations.", "The slab's atoms weren't shaken in DFT, so any distortion that orders the orbitals at the face may have been missed. In our tests with a U on six faces whose ions have a choice of orbitals, shaking lowered two surface energies, by 12 and 23%.", "The slab is bare and stoichiometric. A learned potential (PET-OMat) chose its cut and starting positions, from which r²SCAN relaxed it, with its middle held. A reconstruction may have been missed, and no other thickness was tried.", "The remaining notes are on the crystal's structure and ground state.", "Without a U, r²SCAN can turn an insulating oxide or halide with moments into a metal.", "r²SCAN can give a metal moments that are too large, or that the real one lacks, and can choose the wrong order."], "caution": "Some of these results are doubtful; see the notes after them.", "values": {"mean_surface_energy_J_per_m2": 1.15, "work_function_eV": [2.6, 3.5], "mean_tensile_surface_stress_averaged_over_directions_N_per_m": 1.7, "outer_atoms_move_out_from_slab_middle_A": [{"Sr": -0.12, "O": 0.04}, {"O": -0.12}]}, "structure": {"cell": {"a": 7.805, "b": 7.845, "c": 7.834}, "sites": [["Sr", "4d", 0, 0.2489, 0], ["Sr", "4e", 0.5, 0.2495, 0.0009], ["Ti", "4c", 0.2419, 0, 0.7494], ["Ti", "4c", 0.2542, 0, 0.251], ["O", "2a", 0, 0, 0.2604], ["O", "2a", 0, 0, 0.7366], ["O", "2b", 0.5, 0, 0.2382], ["O", "4c", 0.2474, 0, 0.9968], ["O", "4c", 0.2694, 0, 0.5033], ["O", "8f", 0.2583, 0.2468, 0.7507]], "relaxed_in": "r²SCAN", "starting_structure": "a calculated one from the Open Quantum Materials Database", "slab": {"atoms": 38, "thickness_A": 15.6, "surface_cell": {"a": 5.54, "b": 5.54, "gamma": 90.1}}}, "ground_state": {"method": "r²SCAN", "program": "dft", "energy_above_hull_meV_per_atom": 35, "magnetic_order": "ferromagnetic", "kind_of_order_is_decided_in_this_method": false}, "notes_on_the_results": {"notes": ["In r²SCAN+U (U = 1.4 eV on Ti) the crystal is a metal. Here it's relaxed and cut without the U, which our slabs keep only for closed shells, or for magnets with a clear gap. The slab's d or f electrons may still have settled in other orbitals than the crystal's, which isn't checked directly.", "Another cut of this face gives 1.13 J/m².", "The remaining notes are on the crystal's structure and ground state.", "The crystal's relaxation began in space group Pm with 19 atoms in the primitive cell, and ended within 0.03 Å of the higher symmetry of space group Amm2.", "The magnetic order is undecided, since the lowest states are too close to rank with confidence."]}, "run_times": {"this_property": ["The learned potential PET-OMat, first guess at the structure, which DFT may not use (19 atoms): 8 s on 4 vCPUs (Intel Xeon).", "The learned potential PET-OMat, screening and relaxations of candidate slabs, 3 runs (at most 96 atoms): from 68 s (1 face) to 4.7 min (12 faces) on 16 vCPUs, summing to 7.0 min.", "r²SCAN relaxation in a fixed cell, 5 runs (spin-polarised, cell with vacuum): from 2.9 min (38 atoms, 35 k-points, 6 steps) to 11 min (76 atoms, 28 k-points, 6 steps) on 16 vCPUs (AMD EPYC), summing to 32 min.", "r²SCAN single point, 7 runs (spin-polarised): from 1.9 min (19 atoms, 840 k-points) to 7.5 min (57 atoms, 60 k-points, cell with vacuum) on 16 vCPUs (AMD EPYC), summing to 29 min.", "r²SCAN single point (76 atoms, 50 k-points, spin-polarised, cell with vacuum): 5.9 min on 32 vCPUs (AMD EPYC).", "Together these used 21 vCPU-hours.", "These runs were for 4 cuts of its faces together."]}}